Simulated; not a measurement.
{"formula": "Eu2AmMoO6", "space_group": "P-1", "property": "Bader charges", "method": {"name": "r²SCAN+U (U = 2.7 eV on Mo), with Bader's analysis of the density", "program": "our DFT code", "known_error": "In our tests on over 100 crystals, our DFT code's and VASP's mean charges of an element differed by 0.01 e in the median, and by about 0.3 e at most, in perchlorates, where our DFT code's match a calculation with all the electrons."}, "notes": ["A Bader charge is not an oxidation state: in a salt it's usually smaller, and in an alloy it also counts how the atoms share the space.", "Our own script averages the atoms' charges, and gives any maximum of the density on a bond between two like atoms of a non-metal or metalloid to those atoms.", "Electrons between the atoms, as in an electride, count as an atom's unless the density has a maximum there.", "The values leave out spin–orbit coupling.", "The remaining notes are on the crystal's structure and ground state.", "Nearly all the compounds of Am from which the hull is built are copies of like elements' compounds, so a missing competing phase is likelier than usual.", "r²SCAN can make the volume of a compound of divalent Eu 5% too small.", "A partly filled 5f shell has several states in r²SCAN, and a calculation can end in one that is up to 0.1 eV per atom above the lowest, with another gap and another ranking of the magnetic orders. In our tests against measurement, r²SCAN bound trivalent americium too weakly, by about 0.8 eV for each Am atom, and tetravalent by 0.4. So it can make americium divalent where it really isn't.", "The ground state's moments on americium are the spins alone, without the orbital moments that spin–orbit coupling brings. In trivalent americium, the usual kind, the orbital moment cancels the spin, so americium may really have no moment.", "r²SCAN+U can choose the wrong magnetic order, or give one to a crystal that really has none.", "With a U, an order of the d orbitals can distort a crystal far more than it really does."], "caution": "The crystal's structure or ground state is in some doubt; see the notes after the results.", "values": {"mean_charges_e": {"Eu": 1.78, "Am": 2.07, "Mo": 2.31, "O": -1.32}, "mean_basin_volumes_Å3": {"Eu": 17.4, "Am": 16.7, "Mo": 10.6, "O": 13.4}}, "structure": {"cell": {"a": 5.733, "b": 5.825, "c": 5.902, "alpha": 90.69, "beta": 118.99, "gamma": 119.18}, "sites": [["Eu", "2i", 0.4879, 0.2597, 0.7193], ["Am", "1a", 0, 0, 0], ["Mo", "1g", 0, 0.5, 0.5], ["O", "2i", 0.1398, 0.8166, 0.3502], ["O", "2i", 0.1431, 0.3337, 0.3226], ["O", "2i", 0.4584, 0.711, 0.8461]], "relaxed_in": "r²SCAN+U (U = 2.7 eV on Mo)", "starting_structure": "a guess, made by putting other elements into another crystal's structure, with its cell estimated from like compounds, by learned potentials and a fit to DFT's volumes"}, "ground_state": {"method": "r²SCAN+U", "program": "our DFT code", "energy_above_hull_meV_per_atom": 76, "magnetic_order": "ferromagnetic"}, "notes_on_the_results": {"notes": ["The remaining notes are on the crystal's structure and ground state.", "The crystal's relaxation began in space group I4/m with 10 atoms in the primitive cell, and didn't keep that symmetry.", "One compound that might be among its lowest competing phases, Eu₄Mo₄O₁₁ (from the Materials Project, space group Pbam, with 76 atoms in its primitive cell), went uncalculated, so the energy above the hull may be too low.", "r²SCAN puts europium's filled 4f states too high, which often closes a gap, and then makes its magnetic order unreliable. In that functional the crystal's electrons nearly fill whole bands, so the real one may well be a semiconductor. r²SCAN puts the filled 5f levels of americium too high and the empty ones too low, which can close a gap, and then makes its magnetic order unreliable."]}, "run_times": {"this_property": ["Our DFT code, r²SCAN+U single point with Bader charges (10 atoms, 720 k-points, spin-polarised): 4.3 min on 16 vCPUs (Intel Xeon)."]}}